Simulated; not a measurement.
{"formula": "CdGe2O5", "space_group": "P-1", "property": "spin–orbit splittings at the band edges", "method": {"name": "r²SCAN with spin–orbit coupling", "program": "dft", "known_error": "In our tests on 11 semiconductors with no atom heavier than tellurium, r²SCAN's split-off energies were typically 5% under the measured ones (in Carrier and Wei, arXiv:cond-mat/0403409), while its gaps are usually too narrow, and its spin splittings have had only one test against measurement (Sakano et al., arXiv:1205.3005)."}, "notes": ["The bands, and so the gap, were made self-consistent with spin–orbit coupling, with no atom moved.", "The crystal has an inversion, which with time reversal keeps every level twofold, so no band's spins are split.", "Coordinates of k are in the reciprocal axes of the conventional cell.", "The remaining notes are on the crystal's structure and ground state.", "The gap of an oxide of Zn, Cd, In or tetravalent Sn in r²SCAN is often half the real one."], "structure": {"cell": {"a": 5.347, "b": 5.537, "c": 6.925, "alpha": 105.39, "beta": 102.05, "gamma": 106.88}, "sites": [["Cd", "2i", 0.3384, 0.6894, 0.2326], ["Ge", "1a", 0, 0, 0], ["Ge", "1b", 0, 0, 0.5], ["Ge", "2i", 0.3136, 0.6802, 0.749], ["O", "2i", 0.0645, 0.6765, 0.8799], ["O", "2i", 0.0848, 0.9441, 0.2513], ["O", "2i", 0.2767, 0.3546, 0.6006], ["O", "2i", 0.2907, 0.8734, 0.5878], ["O", "2i", 0.3767, 0.2199, 0.0503]], "relaxed_in": "r²SCAN", "starting_structure": "a calculated one from the Materials Project"}, "values": {"r²SCAN_gap_without_the_coupling_eV": 2.45, "r²SCAN_gap_with_the_coupling_eV": 2.45, "valence_top_at": "near k = (−0.5, 0.04, 0.08)", "conduction_bottom_at": "Γ", "valence_spin_splitting_meV": 0, "valence_spin_splitting_coefficient_α_eV_Å": 0, "conduction_spin_splitting_meV": 0, "conduction_spin_splitting_coefficient_α_eV_Å": 0}, "ground_state": {"method": "r²SCAN", "program": "dft", "energy_above_hull_meV_per_atom": 7, "magnetic_order": "none"}, "notes_on_the_results": {"notes": ["Without the coupling, neither edge is a threefold level that lies clear of the other bands, so no split-off energy is given."]}, "run_times": {"this_property": ["r²SCAN+SOC single point with band energies (16 atoms, 60 k-points, with a search for the band edges over many further k-points): 20 s on 16 vCPUs (AMD EPYC)."]}}